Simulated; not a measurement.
{"step": "Si–H + H₂S → Si–SH + H₂", "site": "a dangling bond on Si, backed by three O", "place": "2.6 Å into the amorphous SiO₂ from interface 1, Si(001) under SiO₂", "stack": "SiO₂ on Si(001) (model 2)", "series": ["a molecule that takes the H off one passivated site (at H141, a dangling bond on Si, backed by three O) in a stack of SiO₂ on Si(001) (model 2), by the molecule", "the step X–H + H₂S → X–SH + H₂ (X is the site's own atom), at the dangling bonds in a stack of SiO₂ on Si(001) (model 2)"], "model": "The clean cell has 257 atoms and is 12.2 × 12.2 Å in the plane. It repeats 18 Å of Si and 12 Å of amorphous SiO₂, with no vacuum. In the plane the Si has r²SCAN's lattice constant (a = 5.444 Å). The film is one small, fully bonded network of about 2.2 g/cm³, which stands in for the glass. The channel's atoms with one, two and three bonds to O number 5, 4 and 3 at interface 1, and 3, 4 and 5 at interface 2. The cell is one of 48 networks that were annealed by switching bonds under a model of springs, with six H atoms on chosen sorts of site. The learned potential PET-MAD relaxed the lowest, and r²SCAN chose among eight for a low energy, a clean gap, a small field in the channel and a usual density. The cell was aged until 47 anneals and pushes with PET-MAD proposed nothing that r²SCAN put 0.01 eV lower. r²SCAN then relaxed its atoms and its period. A real interface has many local structures, and this is only one.", "method": "Plane-wave PAW DFT in our DFT code, with waves that fade out about a cutoff of 510 eV and end at 561, the one k-point (¼, ¼, ¼) and 0.01 eV of Gaussian smearing. A model of springs sketched routes for this step, with its possible partners and the sides from which they meet. A learned potential followed those, and proposed 4 routes. The meta-GGA r²SCAN took a single point at each one's top, and relaxed the ends of the lowest 2, with all atoms free in a fixed lattice. It ran a climbing-image nudged elastic band of five inner images on 2 of them, and the one with about the lowest top is given, with a preference for the named bonds and for low ends. The screened hybrid HSE06 then relaxed that route's ends and band again. The values in the double range-separated hybrid HISS are single points on HSE06's structures. The values in r²SCAN+rVV10 and the GGA RPBE are single points on r²SCAN's structures. The periodic images of each stage's fitted dipole are removed by this study's own model of layered dielectrics. Every functional's start, top and end were solved with a search for lower electronic states. This is one step at one site of one model, and another mechanism can be lower. The energies have no vibrations, tunnelling or temperature.", "known_errors": "Against 10 measured activation energies of H₂'s reaction with dangling bonds and of the H's loss, with zero-point terms, HSE06 was 0.35 eV off on average (16% of their size). That missed our marks, but beat predicting no change between like cases. The others' mean misses were: HISS 0.36 eV (17%), r²SCAN 0.39 eV (18%). At the Si and Ge of a channel, its barriers counted from H₂ in the gas were on average 0.33 eV too low (21%), and its energies to free an H atom 0.48 eV too high (18%). Some of the measured barriers count from H₂ dissolved in the oxide, which could move that first error by 0.1 eV (6%) either way. Those are all in Si, SiGe, SiC or SiO₂, and no other material's, passivant's or step's energy was checked. In 162 cases drawn at random, a wider search from another seed found a top over 0.1 eV lower in r²SCAN for 11, by up to 1.05 eV (65% of its barrier). In 124 cases, VASP's r²SCAN barrier on the same structures differed by 0.01 eV on average (0.9%).", "notes": ["In HSE06 the path passes a well of at least 0.51 eV, so it is more than one step, and only one of its tops was climbed."], "conventions": "The reaction energy is the end's less the start's. Each is this route's own local minimum, with the reactants or the products side by side, and their lowest form can lie well under it. Atoms keep their numbers in the clean stack, but for added ones and the site's own H, which follow those, and z runs across the layers. Each near atom is given in one periodic image, so a bond may cross the cell's edge. An IAO charge is an atom's charge in our DFT code's intrinsic atomic orbitals.", "bonds_in_HSE06": {"broken": ["Si140–H258", "S259–H261"], "formed": ["Si140–S259", "H258–H261"]}, "barrier_eV": {"HSE06": 2.51, "HISS": 2.63, "r²SCAN": 2.51, "r²SCAN+rVV10": 2.52, "RPBE": 2.61}, "reverse_barrier_eV": {"HSE06": 2.27, "HISS": 2.44, "r²SCAN": 2.26, "r²SCAN+rVV10": 2.26, "RPBE": 2.15}, "reaction_energy_eV": {"HSE06": 0.24, "HISS": 0.19, "r²SCAN": 0.25, "r²SCAN+rVV10": 0.26, "RPBE": 0.46}, "eV over the neutral passivated site alone and H₂S in the gas": {"start": {"HSE06": 0.23, "HISS": 0.15, "r²SCAN": -0.04, "r²SCAN+rVV10": -0.36, "RPBE": 0.72}, "top": {"HSE06": 2.75, "HISS": 2.78, "r²SCAN": 2.47, "r²SCAN+rVV10": 2.15, "RPBE": 3.34}, "end": {"HSE06": 0.48, "HISS": 0.34, "r²SCAN": 0.21, "r²SCAN+rVV10": -0.11, "RPBE": 1.19}}, "agreement_of_the_functionals": {"spread_of_the_barrier": "0.12 eV, or 5% of HSE06's barrier", "all_give_the_reaction_energy_one_sign": true}, "paths": {"HSE06": {"distance_along_it_angstrom": [0.0, 4.64, 7.93, 8.23, 12.05, 15.69, 18.2], "uncorrected_energy_eV": [0.0, 2.51, 0.66, 0.68, 1.17, 0.5, 0.24], "lengths_angstrom": {"Si140–H258": [1.47, 1.69, 3.05, 3.01, 2.63, 3.13, 4.34], "Si140–S259": [4.98, 2.39, 2.08, 2.08, 2.09, 2.07, 2.07], "H258–H261": [3.31, 0.95, 0.74, 0.74, 0.74, 0.74, 0.74], "S259–H261": [1.34, 1.74, 2.59, 2.6, 2.54, 3.54, 3.99]}}, "r²SCAN": {"distance_along_it_angstrom": [0.0, 0.41, 4.79, 7.33, 10.7, 14.57, 16.46], "uncorrected_energy_eV": [0.0, 0.02, 2.51, 1.06, 1.14, 0.36, 0.25], "lengths_angstrom": {"Si140–H258": [1.47, 1.47, 1.7, 2.82, 2.65, 3.48, 4.19], "Si140–S259": [5.04, 4.87, 2.4, 2.09, 2.09, 2.07, 2.07], "H258–H261": [3.37, 3.23, 0.95, 0.74, 0.73, 0.74, 0.74], "S259–H261": [1.34, 1.34, 1.76, 2.51, 2.54, 4.47, 3.85]}}}, "hydrogen's_vibrations_in_r²SCAN": {"moving_atoms_with_all_others_held": ["H258", "H261"], "harmonic_modes_per_cm": {"start": [338, 820, 837, 844, 2280, 2678], "top": ["868i", 360, 1034, 1127, 1515, 2090], "end": [166, 176, 257, 288, 345, 4416]}, "zero_point_energy_to_add_eV": {"barrier": {"H": -0.104, "D": -0.073}, "reverse_barrier": {"H": 0.03, "D": 0.021}, "reaction_energy": {"H": -0.133, "D": -0.094}}}, "rates": {"about": "Estimates as (kT/h) exp(−barrier/kT), with any zero-point term above, and with no entropy or tunnelling. They are for atoms that already lie as at that end, so the supply of a reactant isn't in them. A barrier under 0.15 eV has none, nor has a path with no top between its ends, or an end that is held or that lies over a dip. The isotope ratio is from the harmonic partition functions of the modes above. An error of 0.1 eV is a factor of 18 at 125 °C, and of 6 at 400 °C.", "forward at 125 °C": {"log10_per_second": {"HSE06": -17.5, "HISS": -19.1, "r²SCAN": -17.5, "r²SCAN+rVV10": -17.7, "RPBE": -18.8}, "spread_in_decades": 1.6, "rate_over_that_with_D_for_every_moving_H": 2.7}, "forward at 400 °C": {"log10_per_second": {"HSE06": -4.9, "HISS": -5.8, "r²SCAN": -4.9, "r²SCAN+rVV10": -4.9, "RPBE": -5.6}, "spread_in_decades": 0.9, "rate_over_that_with_D_for_every_moving_H": 2.0}, "reverse at 125 °C": {"log10_per_second": {"HSE06": -16.2, "HISS": -18.3, "r²SCAN": -16.1, "r²SCAN+rVV10": -16.1, "RPBE": -14.7}, "spread_in_decades": 3.6, "rate_over_that_with_D_for_every_moving_H": 1.8}, "reverse at 400 °C": {"log10_per_second": {"HSE06": -4.1, "HISS": -5.3, "r²SCAN": -4.0, "r²SCAN+rVV10": -4.0, "RPBE": -3.2}, "spread_in_decades": 2.1, "rate_over_that_with_D_for_every_moving_H": 1.9}}, "electrons_in_HSE06": {"gap of Si, eV": 1.13, "start": {"iao_charges": {"H258": -0.18, "S259": -0.21, "H260": 0.13, "H261": 0.11, "Si140": 1.57}}, "top": {"iao_charges": {"H258": -0.09, "S259": -0.32, "H260": 0.11, "H261": 0.13, "Si140": 1.6}}, "end": {"iao_charges": {"H258": -0.01, "S259": -0.3, "H260": 0.14, "H261": 0.01, "Si140": 1.59}}}, "ends_in_HSE06": {"start": [{"atom": "H258", "bonds_angstrom": {"Si140": 1.465}}, {"atom": "S259", "bonds_angstrom": {"H261": 1.336, "H260": 1.338}, "bond_angles_degrees": [92.7]}, {"atom": "H260", "bonds_angstrom": {"S259": 1.338}}, {"atom": "H261", "bonds_angstrom": {"S259": 1.336}}, {"atom": "Si140", "bonds_angstrom": {"H258": 1.465, "O244": 1.608, "O224": 1.612, "O200": 1.62}, "bond_angles_degrees": [106.8, 107.7, 108.6, 109.7, 111.4, 112.7]}], "end": [{"atom": "H258", "bonds_angstrom": {"H261": 0.743}}, {"atom": "S259", "bonds_angstrom": {"H260": 1.342, "Si140": 2.068}, "bond_angles_degrees": [91.3]}, {"atom": "H260", "bonds_angstrom": {"S259": 1.342}}, {"atom": "H261", "bonds_angstrom": {"H258": 0.743}}, {"atom": "Si140", "bonds_angstrom": {"O244": 1.599, "O224": 1.604, "O200": 1.613, "S259": 2.068}, "bond_angles_degrees": [107.7, 108.3, 109.7, 110.2, 110.2, 110.7]}]}, "near_atoms_in_HSE06_angstrom": {"start": {"H261": [0.68, -2.7, -0.01], "H258": [-0.27, 0.47, -0.19], "S259": [0.54, -4.02, 0.14], "Si140": [-0.08, 0.59, -1.64], "H260": [-0.66, -3.89, 0.72], "O200": [1.45, 0.19, -1.99], "O244": [-1.13, -0.35, -2.41], "O224": [-0.29, 2.1, -2.16], "O250": [-0.02, -1.39, 2.2], "O194": [1.44, 0.67, 2.61], "O204": [-0.88, 2.0, 2.2], "Si130": [1.51, -0.95, 2.43], "O240": [2.49, -1.3, 1.19], "O245": [-2.51, -0.65, 2.01], "Si158": [-1.5, -1.64, 2.77], "O197": [-3.66, -0.35, -0.38], "O192": [-3.25, 1.69, 1.13], "O210": [-1.64, 3.48, 0.07], "H134": [-1.11, -2.81, -2.14], "O189": [2.13, 3.02, -1.72], "Si161": [0.71, 3.33, -2.42], "Si157": [2.3, -0.38, -3.25], "Si146": [-2.19, -0.44, -3.64], "O203": [-1.92, -3.15, 2.39], "O225": [2.83, -3.39, -1.73], "O220": [-3.66, -0.66, -3.0], "Si162": [-4.54, -0.78, -1.66], "O216": [-0.01, 5.27, 0.96], "Si144": [-2.2, -4.44, 3.31], "O219": [-5.87, 0.15, -1.83], "O246": [-1.92, 6.06, -0.71], "O179": [-3.33, 5.07, -2.59], "O231": [-2.64, -5.66, 2.34], "Si122": [-3.93, 4.53, -3.99], "O221": [-5.31, 3.74, -3.66]}, "top, those over 0.1 Å from the start": {"H261": [0.0, 0.0, 0.0], "H258": [-0.12, 0.93, -0.13], "S259": [0.16, -1.66, -0.5], "Si140": [0.03, 0.39, -1.72], "H260": [-1.17, -1.76, -0.38], "O200": [1.59, 0.27, -2.11], "O244": [-1.13, -0.28, -2.6], "O224": [-0.25, 1.98, -2.07], "O250": [0.07, -1.47, 2.47], "Si130": [1.59, -0.96, 2.5], "O245": [-2.38, -0.65, 2.01], "O197": [-3.57, -0.42, -0.36], "H134": [-1.52, -2.82, -2.22], "Si161": [0.71, 3.23, -2.38], "Si157": [2.44, -0.38, -3.33], "Si146": [-2.25, -0.44, -3.73]}, "end, those over 0.1 Å from the start": {"H261": [-3.27, 2.3, -1.64], "H258": [-3.98, 2.23, -1.83], "S259": [-0.38, 0.13, 0.05], "Si140": [0.04, 0.6, -1.91], "H260": [-0.42, -1.18, -0.24], "O200": [1.61, 0.35, -2.2], "O244": [-0.85, -0.32, -2.86], "O250": [0.03, -1.5, 2.35], "O204": [-0.9, 2.07, 2.32], "O245": [-2.48, -0.63, 2.17], "Si158": [-1.48, -1.68, 2.86], "O197": [-3.64, -0.46, -0.26], "H134": [-1.24, -2.73, -2.13], "Si157": [2.46, -0.36, -3.38], "Si146": [-2.19, -0.45, -3.76], "O220": [-3.51, -0.73, -2.86], "Si162": [-4.47, -0.83, -1.58], "O219": [-5.78, 0.13, -1.78]}}, "other_routes_in_r²SCAN": ["Its top lies 0.01 eV over the given one's."], "run_times": ["r²SCAN relaxation in our DFT code (257 atoms): 65 s on 16 vCPUs (AMD EPYC).", "r²SCAN single point with a search for lower states in our DFT code, 4 runs (257 to 260 atoms): 113 to 354 s each on 16 vCPUs (AMD EPYC, AMD EPYC 9755, Intel Xeon).", "sketches of the reaction's routes from a model of springs: 3 s on 2 vCPUs (Intel Xeon).", "searches for saddles and their ends with a learned potential, and not DFT (260 atoms): 116 s on one shared H100.", "r²SCAN single point in our DFT code, 4 runs (260 atoms): 53 to 124 s each on 16 vCPUs (AMD EPYC, Intel Xeon).", "r²SCAN relaxation of a reaction's end in our DFT code, 4 runs (260 atoms): 105 to 292 s each on 16 vCPUs (AMD EPYC, AMD EPYC 9755, Intel Xeon, Intel Xeon Platinum 8488C).", "r²SCAN elastic band in our DFT code, 2 runs (260 atoms): 1,553 to 3,196 s each on 16 vCPUs (AMD EPYC, Intel Xeon).", "HSE06 relaxation in our DFT code (257 atoms): 22 s on one H200.", "HSE06 single point with a search for lower states in our DFT code (257 atoms): 37 s on one H200.", "HSE06 relaxation of a reaction's end in our DFT code, 2 runs (260 atoms): 219 to 281 s each on 16 vCPUs (AMD EPYC).", "HSE06 elastic band in our DFT code (260 atoms): 4,768 s on 32 vCPUs (AMD EPYC).", "HSE06 single point with a search for lower states in our DFT code, 3 runs (260 atoms): 652 to 742 s each on 32 vCPUs (AMD EPYC, Intel Xeon).", "HISS single point with a search for lower states in our DFT code, 3 runs (260 atoms): 556 to 1,087 s each on 32 vCPUs (AMD EPYC, Intel Xeon).", "HISS single point with a search for lower states in our DFT code (257 atoms): 46 s on one H200.", "RPBE single point with a search for lower states in our DFT code, 4 runs (257 to 260 atoms): 83 to 325 s each on 16 vCPUs (AMD EPYC, Intel Xeon).", "r²SCAN+rVV10 single point with a search for lower states in our DFT code, 4 runs (257 to 260 atoms): 131 to 206 s each on 16 vCPUs (AMD EPYC, Intel Xeon 6975P-C).", "r²SCAN displacements of hydrogen in our DFT code, 3 runs (260 atoms): 242 to 441 s each on 16 vCPUs (AMD EPYC)."]}